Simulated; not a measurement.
{"formula": "ScAl2", "space_group": "Fd-3m", "property": "relaxed structure and ground state", "method": {"name": "r²SCAN0", "program": "dft", "in_general": "The crystal is relaxed with density functional theory in a plane-wave PAW code, using r²SCAN0, a hybrid of r²SCAN with a quarter of exact exchange, with spin. DFT starts from a learned potential's guess (PET-MAD or PET-OMat) where that lies near the starting structure, and from the starting structure too where the guess goes far. A few collinear magnetic orders are tried wherever a moment survives, and the relaxation keeps the starting symmetry unless such an order lowers it. All this is at 0 K, for perfectly ordered crystals, without zero-point energy, spin–orbit coupling, a Hubbard U or long-range dispersion forces. Here r²SCAN relaxes each crystal first and searches its magnetic orders. r²SCAN0 then relaxes it again on a coarser k-mesh, and its energy is corrected to the usual mesh by the change that r²SCAN shows between the two. In HSE06, where we tested it, that leaves an error of about 2 meV per atom in an insulator, and up to 20 in a metal. Where both functionals give a crystal no moments and a gap of over 0.15 eV, and r²SCAN shows that the coarser mesh displaces its structure, that is corrected in the same way."}, "notes": ["r²SCAN0 began from r²SCAN's result, and ran on a coarser k-mesh. Its energy is corrected to the usual mesh by the change that r²SCAN shows between the two, which in a metal leaves it uncertain by 5 to 20 meV per atom."], "values": {"volume_Å3_per_atom": 17.89, "density_g_per_cm3": 3.06, "formation_energy_eV_per_atom": -0.541, "band_gap_eV": 0.0, "magnetic_order": "none"}, "structure": {"origin_choice": 2, "cell": {"a": 7.544}, "sites": [["Sc", "8a", 0.125, 0.125, 0.125], ["Al", "16d", 0.5, 0.5, 0.5]], "relaxed_in": "r²SCAN0", "starting_structure": "a calculated one from the Materials Project", "before_relaxation": {"space_group": "Fd-3m", "origin_choice": 2, "cell": {"a": 7.555}, "sites": [["Sc", "8a", 0.125, 0.125, 0.125], ["Al", "16d", 0.5, 0.5, 0.5]]}}, "notes_on_the_results": {"notes": ["Relaxed ScAl₂: space group Fd-3m, 6 atoms in the primitive cell, 17.89 Å³ per atom, 3.06 g/cm³", "Neighbours: Sc has 12 Al at 3.13 Å and 4 Sc at 3.27 Å. Al has 6 Al at 2.67 Å and 6 Sc at 3.13 Å [icosahedron].", "Formation energy: −0.541 eV per atom, from hcp Sc (space group P6_3/mmc, ferromagnetic in the lowest state that our search found in r²SCAN0, unlike the real metal) and fcc Al (space group Fm-3m).", "Magnetism: no moments. No lower state with moments came from a search in r²SCAN.", "r²SCAN had relaxed the crystal to 17.98 Å³ per atom.", "Band gap (r²SCAN0): none, so it is a metal."]}, "run_times": {"this_calculation": ["r²SCAN single point, 13 runs: from 4 s (6 atoms, 5×5×5 k-mesh) to 12 s (12 atoms, 256 k-points, spin-polarised, light settings) on 4 vCPUs, summing to 90 s.", "r²SCAN single point (12 atoms, 216 k-points, spin-polarised, light settings): 6 s on 16 vCPUs (AMD EPYC).", "r²SCAN relaxation (6 atoms, 7×7×7 k-mesh, 5 steps): 6 s on 4 vCPUs (AMD EPYC).", "r²SCAN0 relaxation (6 atoms, 5×5×5 k-mesh, 4 steps): 40 s on 16 vCPUs (AMD EPYC).", "Together these used 19 vCPU-minutes."]}}